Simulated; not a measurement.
{"formula": "Sr3TiIrO7", "space_group": "I4mm", "property": "plasma frequency and Fermi velocity", "method": {"name": "r²SCAN", "program": "The DFT code and BoltzTraP2 26.3.1", "known_error": "In our tests on 28 metals, its plasma frequencies missed the measured ones by 13% in the median and were mostly too high, most of all in the magnets Fe and FeSn, at 1.7 and 2.6 times the measured."}, "notes": ["BoltzTraP2 interpolated the bands from 918 irreducible k-points. The sums over the Fermi surface are at 300 K, without spin–orbit coupling. The plasma frequency is Drude's, unscreened. All electrons are taken to have one mean free path λ, which isn't calculated. Correlations that make electrons heavier are left out.", "These are the figures of the magnetic order that is given, and can change much with that order.", "The remaining notes are on the crystal's structure and ground state.", "Without a U, r²SCAN can turn an insulating oxide or halide with moments into a metal.", "The magnetic orders were compared without spin–orbit coupling, which is strong on Ir, and can change which is lowest.", "r²SCAN can give a metal moments that are too large, or that the real one lacks, and can choose the wrong order."], "caution": "Some of these results are doubtful; see the notes after them.", "values": {"plasma_frequency_eV": 2.08, "rms_fermi_velocity_1e5_m_per_s": 3.71, "resistivity_times_mean_free_path_1e-16_ohm_m2": 44.1, "lowest_plasma_frequency_eV": 0.03, "highest_plasma_frequency_eV": 2.55, "resistivity_times_mean_free_path_along_best_axis_1e-16_ohm_m2": 29.4, "resistivity_times_mean_free_path_along_worst_axis_1e-16_ohm_m2": null, "spin_polarisation_of_current_percent": -96}, "structure": {"cell": {"a": 3.918, "c": 20.424}, "sites": [["Sr", "2a", 0, 0, 0], ["Sr", "2a", 0, 0, 0.1823], ["Sr", "2a", 0, 0, 0.3693], ["Ti", "2a", 0, 0, 0.5859], ["Ir", "2a", 0, 0, 0.7816], ["O", "2a", 0, 0, 0.4907], ["O", "2a", 0, 0, 0.6822], ["O", "2a", 0, 0, 0.8812], ["O", "4b", 0, 0.5, 0.0871], ["O", "4b", 0, 0.5, 0.2792]], "relaxed_in": "r²SCAN", "starting_structure": "a calculated one, made by putting other elements into a structure from the Materials Project or the Crystallography Open Database and relaxing it with the learned potential PET-OMat"}, "ground_state": {"method": "r²SCAN", "program": "dft", "energy_above_hull_meV_per_atom": 22, "magnetic_order": "ferromagnetic", "kind_of_order_is_decided_in_this_method": false}, "notes_on_the_results": {"notes": ["The plasma frequency is 2.55 eV in the ab plane and 0.03 along c, with a root mean square of 2.08.", "The resistivity times λ is 29.4 × 10⁻¹⁶ Ω m² in the ab plane and over 100000 along c, with a harmonic mean of 44.1. A product of over 999 isn't given as a value, since it is only rough, and the k-mesh's noise can make it far too low.", "The mean plasma frequency is 0.30 eV for the majority spin and 2.06 eV for the minority spin, which add in squares. In these sums the two spins have 0.02 and 0.14 states per eV and atom, with root-mean-square velocities of 1.51 and 3.93 × 10⁵ m/s. With one relaxation time, the current's spin polarisation is 96%, in favour of the minority spin.", "A plasma frequency under 0.2 eV may be mostly the k-mesh's noise.", "The remaining notes are on the crystal's structure and ground state.", "The magnetic order is undecided, since the lowest states are too close to rank with confidence.", "The Ir ions lie on a symmetry axis and, by a rough count from the net moment, may have their d level partly filled. Uniform strains that split it led to no clearly lower state, but no run started from a Jahn–Teller distortion that alternates from ion to ion. So r²SCAN could have missed a gap that needs such a distortion, or an order of the orbitals or charges.", "Spin–orbit coupling takes the ground state's largest spin moment from 0.46 to 0.25 μB."]}, "run_times": {"this_property": ["r²SCAN single point with band energies, 8 runs (12 atoms, 784 k-points, spin-polarised): from 23 s (bands at 65 k-points) to 64 s (bands at 320 k-points) on 16 vCPUs (AMD EPYC), summing to 5.5 min.", "BoltzTraP2, band interpolation and Boltzmann transport, 4 runs (12 atoms, 8 bands): from 3 s (65 irreducible k-points) to 10 s (918 irreducible k-points) on 4 vCPUs (AMD EPYC), summing to 19 s.", "Together these used 89 vCPU-minutes."]}}